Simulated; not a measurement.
{"formula": "NaEuMo2O8", "space_group": "I-4", "property": "relaxed structure and formation energy", "method": {"name": "r²SCAN", "program": "dft", "known_error": "On oxides and halides in our tests, it missed measured formation enthalpies by 0.07 eV per atom and volumes by 1% on average. Its competing phases and elements may have used any of our builds. Put on one zero, their energies agreed within 0.13 meV per atom in nine of ten, but about one magnetic run in fifty ended in another state."}, "notes": ["A learned potential took the relaxation's first steps, and DFT finished it. No distortion of lower symmetry was looked for, except any that an order of spins or orbitals brings, so the crystal may be unstable against one.", "The hull is built from a list of measured and predicted phases of these elements, in the same method. Most of those were relaxed by a learned potential and then loosely by DFT, which in a few left the potential's cell as it was.", "In our tests the cohesive energies of 22 transition metals missed by 0.4 eV per atom on average, and a compound carries its elements' errors in proportion.", "A label such as Mo1 counts that element's sites, in the structure's order.", "The formation energy is relative to bcc Na, distorted bcc Eu (antiferromagnetic in r²SCAN), bcc Mo and O₂ molecules.", "The relaxed crystal is itself among the listed phases, one from the Materials Project.", "r²SCAN puts Eu's filled 4f levels too high, which narrows the gap of a compound of divalent Eu or closes it, and its volume can be 5% too small. It also binds trivalent Eu too weakly, by about 0.6 eV for each Eu atom beyond its usual error, in our test against measurement.", "Beside the open 4f shell of trivalent Ce, Eu or Yb, the gap in r²SCAN usually opens at the 4f levels, and was 4 to 8 times too narrow in our tests on five oxides.", "r²SCAN can choose the wrong magnetic order, or give one to a crystal that really has none."], "caution": "Some of these results are doubtful; see the notes after them.", "structure": {"cell": {"a": 5.24, "c": 11.325}, "sites": [["Na", "2a", 0, 0, 0], ["Eu", "2c", 0, 0.5, 0.25], ["Mo", "2b", 0, 0, 0.5], ["Mo", "2d", 0, 0.5, 0.75], ["O", "8g", 0.1462, 0.2392, 0.4117], ["O", "8g", 0.1568, 0.7416, 0.8329]], "relaxed_in": "r²SCAN", "before_relaxation": {"source": "a calculated one from the Materials Project", "space_group": "I-4", "cell": {"a": 5.347, "c": 11.639}, "sites": [["Na", "2a", 0, 0, 0], ["Eu", "2c", 0, 0.5, 0.25], ["Mo", "2b", 0, 0, 0.5], ["Mo", "2d", 0, 0.5, 0.75], ["O", "8g", 0.1459, 0.2404, 0.4137], ["O", "8g", 0.1578, 0.7382, 0.8327]]}}, "values": {"formation_energy_eV_per_atom": -2.478, "energy_above_hull_meV_per_atom": 0, "cohesive_energy_eV_per_atom": 5.58, "band_gap_eV": 0.56, "gap_is_direct": true, "least_direct_gap_eV": 0.56, "density_g_per_cm3": 5.29, "volume_Å3_per_atom": 12.96, "magnetic_order": "ferromagnetic", "kind_of_order_is_decided_in_this_method": false, "net_moment_μB_per_formula_unit": 6.0, "dimensions_of_bonding": 3, "is_polar": false, "nearest_neighbours_Å": {"Mo–O": 1.78, "Eu–O": 2.41, "Na–O": 2.47}, "neighbours": {"Na": "8 O (4 at 2.47 and 4 at 2.51 Å) [NaO₈ triangular dodecahedron]", "Eu": "8 O (4 at 2.41 and 4 at 2.44 Å) [EuO₈ triangular dodecahedron]", "Mo1": "4 O at 1.78 Å [MoO₄ tetrahedron]", "Mo2": "4 O at 1.78 Å [MoO₄ tetrahedron, angles 106 to 116°]", "O1": "1 Mo at 1.78 Å, 1 Eu at 2.41 Å and 1 Na at 2.51 Å", "O2": "1 Mo at 1.78 Å, 1 Eu at 2.44 Å and 1 Na at 2.47 Å"}, "shortest_distances_of_other_pairs_Å": {"Na–Mo": 3.71, "Eu–Mo": 3.71, "Na–Eu": 3.86, "Mo–Mo": 3.86}, "lowest_mixture_of_other_formulas": [{"formula": "Eu2Mo3O12", "space_group": "C2/c", "share_of_atoms": 0.708, "formation_energy_eV_per_atom": -2.518, "structure_is_from": "the Materials Project"}, {"formula": "Na2MoO4", "space_group": "Fd-3m", "share_of_atoms": 0.292, "formation_energy_eV_per_atom": -2.239, "structure_is_from": "the Materials Project"}], "energy_above_that_mixture_meV_per_atom": -42}, "notes_on_the_results": {"notes": ["The lowest orders that were compared lie within 1 meV per magnetic atom of each other, so in this method the crystal would order only below about 10 K, if at all, unless other pairs of spins couple more strongly.", "Through its 8 O, Na shares edges with 4 Eu, and corners with 8 Mo. Through its 8 O, Eu shares edges with 4 Na, and corners with 8 Mo. Through its 4 O, each Mo shares corners with 4 Na and 4 Eu.", "No other structure of this formula was found to lie lower.", "Its Eu has a moment of about 6 μB, which marks it as trivalent, or nearly so. The real trivalent ion has no moment in its ground state, since its orbital moment, which is left out here, cancels its spin. r²SCAN also puts its one empty majority-spin 4f level at or just above the Fermi level, which closes any real gap or makes it far too narrow.", "The magnetic order is undecided, since the lowest states are too close to rank with confidence.", "The band gap is direct, at Γ. Both edges of the gap belong to the majority spin."]}, "run_times": {"relaxation_and_ground_state": ["r²SCAN single point, 5 runs (12 atoms, spin-polarised): from 25 s (75 k-points, light settings) to 64 s (245 k-points) on 4 vCPUs (Intel Xeon), summing to 3.2 min.", "r²SCAN single point, 4 runs (24 atoms, spin-polarised): from 12 s to 24 s (both of those: 64 k-points, light settings) on 16 vCPUs, summing to 70 s.", "r²SCAN relaxation (12 atoms, 128 k-points, spin-polarised, 6 steps): 12 s on 16 vCPUs (AMD EPYC).", "r²SCAN single point with band energies, 2 runs (12 atoms, 256 k-points, spin-polarised): 11 s (bands at 16 k-points) and 16 s (bands at 126 k-points) on 16 vCPUs (AMD EPYC).", "Together these used 42 vCPU-minutes."]}}